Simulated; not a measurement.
{"formula": "Sr2IrTaO6", "space_group": "C2/m", "property": "Seebeck coefficient against doping and temperature", "of": {"carriers": "electrons"}, "method": {"name": "Boltzmann equation at a constant relaxation time, on r²SCAN's bands with spin–orbit coupling", "program": "The DFT code and BoltzTraP2 26.3.1", "known_error": "In our only tests with gaps over 1 eV in r²SCAN, on three oxides and TiCoSb, whose gaps reach 2.2 eV, it fell short of all 14 measured coefficients, typically by a third."}, "notes": ["BoltzTraP2 interpolated the bands from 613 k-points that symmetry leaves distinct, and misses further points near the edges by about 1 meV.", "Each mass is that of one parabolic band with as many electrons and the same conductivity or Seebeck coefficient.", "The values without an axis are for grains of all orientations side by side. In so low a symmetry the axes are the conductivity's principal ones, which are found anew at each doping and temperature.", "While one sign of carrier conducts, the coefficient depends on how the relaxation time changes with energy, and not on its length. The second set of values has scattering in proportion to the density of states, which in doped crystals missed measurements by more, nearly always falling short, and sometimes had the wrong sign.", "The highest power factor is sought among the dopings of 10¹⁷ to 10²¹ per cm³ that give the coefficient the carriers' own sign, and leave the Fermi level within 0.5 eV of the gap.", "Doping only moves the Fermi level in the static crystal's bands, which is crude at 10²¹ per cm³. Phonon drag and polarons are left out, and whether the crystal can be so doped or so heated isn't calculated.", "The remaining notes are on the crystal's structure and ground state.", "In our tests on compounds of Rh, Ir, Pd, Pt or Au with oxygen or a halogen, the gap in r²SCAN was typically 30 to 50% narrower than HSE06's, which may itself be too wide.", "With spin–orbit coupling a gap in r²SCAN is usually too narrow, so it needn't be nearer the real one than the gap without."], "caution": "Some of these results are doubtful; see the notes after them.", "values": {"net_doping_per_cm3": [1e+18, 1e+19, 1e+20, 1e+21], "seebeck_coefficient_microvolt_per_K": {"300 K": [-596, -400, -212, -55], "600 K": [-677, -479, -283, -104], "900 K": [-722, -524, -326, -140]}, "seebeck_coefficient_with_scattering_by_density_of_states_microvolt_per_K": {"300 K": [-477, -288, -149, -28], "600 K": [-616, -419, -232, -69], "900 K": [-672, -474, -279, -100]}, "seebeck_coefficient_by_axis_microvolt_per_K": {"best conducting": {"300 K": [-587, -391, -205, -46], "600 K": [-666, -468, -272, -89], "900 K": [-707, -508, -311, -122]}, "second": {"300 K": [-610, -413, -221, -66], "600 K": [-691, -493, -296, -120], "900 K": [-739, -541, -344, -157]}, "third": {"300 K": [-609, -412, -220, -66], "600 K": [-691, -493, -296, -120], "900 K": [-739, -541, -344, -157]}}, "conductivity_over_relaxation_time_1e18_per_ohm_m_s": {"300 K": [0.049, 0.49, 4.9, 43], "600 K": [0.046, 0.46, 4.5, 40], "900 K": [0.042, 0.42, 4.1, 38]}, "conductivity_over_relaxation_time_by_axis_1e18_per_ohm_m_s": {"best conducting": {"300 K": [0.089, 0.89, 8.6, 69], "600 K": [0.077, 0.77, 7.5, 62], "900 K": [0.066, 0.66, 6.5, 55]}, "second": {"300 K": [0.03, 0.3, 3.1, 30], "600 K": [0.031, 0.31, 3.1, 30], "900 K": [0.03, 0.3, 3.0, 30]}, "third": {"300 K": [0.029, 0.29, 3.0, 29], "600 K": [0.03, 0.3, 3.0, 29], "900 K": [0.029, 0.29, 2.9, 29]}}, "undoped_seebeck_coefficient_microvolt_per_K": {"900 K": -790}, "undoped_seebeck_coefficient_with_scattering_by_density_of_states_microvolt_per_K": {"900 K": -979}, "undoped_seebeck_coefficient_by_axis_microvolt_per_K": {"best conducting": {"900 K": -912}, "second": {"900 K": -680}, "third": {"900 K": -664}}, "undoped_conductivity_over_relaxation_time_1e18_per_ohm_m_s": {"900 K": 0.00053}, "undoped_conductivity_over_relaxation_time_by_axis_1e18_per_ohm_m_s": {"best conducting": {"900 K": 0.00079}, "second": {"900 K": 0.00041}, "third": {"900 K": 0.0004}}, "undoped_carriers_of_each_sign_per_cm3": {"900 K": 1.1e+16}, "fermi_level_above_the_conduction_band_bottom_eV": {"300 K": [-0.09, -0.03, 0.03, 0.18], "600 K": [-0.26, -0.14, -0.02, 0.16], "900 K": [-0.45, -0.28, -0.09, 0.14]}, "conductivity_mass_in_electron_masses": {"300 K": [0.57, 0.57, 0.58, 0.66], "600 K": [0.62, 0.62, 0.62, 0.7], "900 K": [0.67, 0.67, 0.68, 0.75]}, "seebeck_mass_in_electron_masses": {"300 K": [2.2, 2.2, 2.3, 1.9], "600 K": [2.1, 2.1, 2.1, 1.9], "900 K": [2.0, 2.0, 1.9, 1.8]}, "highest_power_factor_over_relaxation_time_1e10_W_per_m_K2_s": {"300 K": 24, "600 K": 50, "900 K": 76}, "doping_at_that_power_factor_per_cm3": {"300 K": 2e+20, "600 K": 4e+20, "900 K": 7e+20}, "seebeck_coefficient_at_that_power_factor_microvolt_per_K": {"300 K": -158, "600 K": -161, "900 K": -166}, "gap_of_these_bands_eV": 1.75}, "structure": {"cell": {"a": 9.76, "b": 5.602, "c": 5.682, "beta": 125.62}, "sites": [["Sr", "4i", 0.2514, 0, 0.7546], ["Ir", "2a", 0, 0, 0], ["Ta", "2d", 0, 0.5, 0.5], ["O", "4i", 0.2545, 0, 0.3111], ["O", "8j", 0.0298, 0.2529, 0.7742]], "relaxed_in": "r²SCAN", "starting_structure": "a calculated one, made by putting other elements into a structure from the Materials Project or the Crystallography Open Database and relaxing it with the learned potential PET-OMat"}, "ground_state": {"method": "r²SCAN", "program": "dft", "energy_above_hull_meV_per_atom": 11, "magnetic_order": "none"}, "notes_on_the_results": {"notes": ["The bands have a gap of 1.75 eV, against a gap of 1.87 eV without spin–orbit coupling.", "Within 0.3 eV of their bottom, the conduction bands have minima at Γ (one valley), at a point near k = (0.48, 0, 0.01) (2 valleys, 0.17 eV higher) and at Γ (one valley, 0.21 eV higher). Here k is in the reciprocal axes of the conventional cell. Valleys with a barrier of under 15 meV between them count as one.", "The undoped values hang on the gap, and the coefficient above all on the assumption that electrons and holes have the same relaxation time. At 900 K they hold only for a perfect crystal, since a real one's defects can outnumber so few carriers. At 900 K the coefficient can be tens of μV/K off, since the sums count no state over 18 kT from the Fermi level. At 300 and 600 K the gap is too wide for the sums to give them."]}, "run_times": {"this_property": ["r²SCAN+SOC single point with band energies, 3 runs (10 atoms, 4×4×4 k-mesh): from 17 s (bands at 88 k-points) to 77 s (bands at 301 k-points) on 16 vCPUs (Intel Xeon), summing to 2.2 min.", "BoltzTraP2, band interpolation and Boltzmann transport (10 atoms, 6 bands, 613 irreducible k-points): 10 s on 4 vCPUs (AMD EPYC).", "BoltzTraP2, band interpolation and search for valleys (10 atoms, 6 bands, 613 irreducible k-points): 5 s on 4 vCPUs (AMD EPYC).", "Together these used 36 vCPU-minutes."]}}